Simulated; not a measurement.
{"material": "amorphous Y₀.₆Al₀.₄O₁.₅ on InGaAs₂", "family": "amorphous insulators on silicon, germanium and other cubic channels", "design": {"channel": "InGaAs2", "host": "Y", "guest": "Al", "share": 0.4, "nitrogen": 0}, "what": "one periodic stack of amorphous Y₀.₆Al₀.₄O₁.₅ and InGaAs₂(001), with two interfaces", "formula": "Al24Ga24In24Y36As40O102", "method": "A stack is periodic, with two abrupt interfaces on InGaAs₂(001), and has no native oxide, interlayer, hydrogen or fixed charge. Both of the channel's faces end in Ga and In. The insulator has just enough extra anions to take the electrons of the faces' cut bonds. The channel is an unstrained, ordered cell of eight atoms, and not a random alloy. The insulator was melted and quenched between the faces by the learned potential PET-MAD, with every mass set to 25 u, under restraints that keep the channel whole, its back bonds free of anions, the anions apart and the film unpolarised. Then r²SCAN relaxed it for up to about eight steps at one k-point, with the channel's inner planes held, and lined up the two sides by the potentials at their atoms. The insulator's edges are medians over 6 cells of the glass alone, which PET-MAD quenched and r²SCAN relaxed. They are from PBE0 with 1/ε∞ of exact exchange, in one snapshot of PET-MAD's zero-point and 300 K vibrations. The channel's edges are HSE06's at r²SCAN's lattice, with the valence edge raised as spin–orbit coupling raises r²SCAN's. The code is our DFT code, but for the channel's lattice and spin–orbit shift and the glass's ε∞, which are VASP's.", "check_against_measurements": {"summary": "This method failed its check, against internal photoemission from one group on 12 channels and photoemission from seven groups on silicon. Between channels, a change in the insulator's conduction edge over the channel's valence edge was 0.68 eV off (root mean square), where 0.5 was allowed and predicting no change gives 0.70. A change of insulator was 0.69 eV off for electrons, against 0.64, and 0.87 for holes, against 0.92. Without silica, both were about twice as far off as predicting no change. Against internal photoemission, the conduction edges of insulators other than silica lay 0.5 eV too low on silicon, on average, and 0.5 eV too high on germanium. Barriers for holes were 0.7 eV too high on average, and Al₂O₃'s and HfO₂'s on silicon 0.9 to 2.3 eV too high. Nine of the alloy channels weren't compared, SiGe among them. The channel's gap, which the barrier for electrons subtracts, is unchecked, as are the density, the permittivity and the bonds.", "properties": {}}, "caveats": ["The potential feels no long-range field, and it sets where the ions near the interface end up, and so the interface's dipole. Melting eight pairs again in r²SCAN moved their mean barriers by up to 0.7 eV, and the standard errors leave that out.", "A stack has a gap if r²SCAN gives it over 0.3 eV at its one k-point. The others are averaged in, and the mean is unsound if they are the majority.", "By our own rule, a cell is partly crystallised if its cations' strongest Bragg peak is over half a perfect crystal's. Glassy ones have 0.15 to 0.4 of it, and some lie between.", "The hybrid's gaps of these glasses can miss those of real films by about 2 eV either way. Silica's is 9.9 eV against a measured 8.9 (Afanas'ev and Stesmans, 2000)."], "this_stack": {"electron_barrier_ev": 3.027, "hole_barrier_ev": 2.659, "r2scan_gap_at_one_k_point_ev": 1.5}, "mean_of_all_stacks": {"electron_barrier_ev": 2.941, "hole_barrier_ev": 2.744, "percent_with_a_gap": 100.0}, "partly_crystallised": false, "strongest_bragg_peak_of_the_cations": 0.175, "mean_atom_of_the_channel_faces": {"bonds_to_insulator_anions": 2.125, "bonds_to_insulator_cations": 0.25, "bonds_along_the_face": 0.0, "share_with_under_four_bonds": 0.0}, "largest_force_left_ev_angstrom": 0.125, "quench_ps": 13.8, "structure_from_learned_potential": {"lattice_angstrom": [[11.782, 0.0, 0.0], [0.0, 11.782, 0.0], [0.0, 0.0, 32.864]], "sites_fractional": [["Ga", 0.0043, 0.018, 0.4476], ["In", 0.2081, 0.2285, 0.449], ["Ga", 0.0116, 0.5181, 0.4334], ["In", 0.2177, 0.7205, 0.4554], ["Ga", 0.5238, 0.0128, 0.4398], ["In", 0.7368, 0.253, 0.4506], ["Ga", 0.5146, 0.5088, 0.445], ["In", 0.8135, 0.7897, 0.4508], ["As", 0.1181, 0.3703, 0.3969], ["As", 0.3805, 0.132, 0.4061], ["As", 0.1199, 0.8767, 0.4068], ["As", 0.3845, 0.6357, 0.4077], ["As", 0.615, 0.3755, 0.4011], ["As", 0.8848, 0.1404, 0.4048], ["As", 0.6319, 0.8666, 0.406], ["As", 0.8881, 0.6434, 0.3968], ["Ga", 0.9988, 0.2513, 0.356], ["In", 0.2523, 0.9998, 0.3595], ["Ga", 0.0103, 0.762, 0.356], ["In", 0.2595, 0.5062, 0.3591], ["Ga", 0.4981, 0.252, 0.3578], ["In", 0.7548, 0.0049, 0.3597], ["Ga", 0.5016, 0.7497, 0.3598], ["In", 0.7516, 0.5029, 0.3579], ["As", 0.1151, 0.125, 0.3137], ["As", 0.385, 0.375, 0.3137], ["As", 0.1151, 0.625, 0.3137], ["As", 0.385, 0.875, 0.3137], ["As", 0.6151, 0.125, 0.3137], ["As", 0.885, 0.375, 0.3137], ["As", 0.6151, 0.625, 0.3137], ["As", 0.885, 0.875, 0.3137], ["Ga", 0.0, 0.0, 0.2689], ["In", 0.25, 0.25, 0.2689], ["Ga", 0.0, 0.5, 0.2689], ["In", 0.25, 0.75, 0.2689], ["Ga", 0.5, 0.0, 0.2689], ["In", 0.75, 0.25, 0.2689], ["Ga", 0.5, 0.5, 0.2689], ["In", 0.75, 0.75, 0.2689], ["As", 0.1151, 0.375, 0.2241], ["As", 0.385, 0.125, 0.2241], ["As", 0.1151, 0.875, 0.2241], ["As", 0.385, 0.625, 0.2241], ["As", 0.6151, 0.375, 0.2241], ["As", 0.885, 0.125, 0.2241], ["As", 0.6151, 0.875, 0.2241], ["As", 0.885, 0.625, 0.2241], ["Ga", 0.0, 0.25, 0.1792], ["In", 0.25, 0.0, 0.1792], ["Ga", 0.0, 0.75, 0.1792], ["In", 0.25, 0.5, 0.1792], ["Ga", 0.5, 0.25, 0.1792], ["In", 0.75, 0.0, 0.1792], ["Ga", 0.5, 0.75, 0.1792], ["In", 0.75, 0.5, 0.1792], ["As", 0.1151, 0.125, 0.1344], ["As", 0.385, 0.375, 0.1344], ["As", 0.1151, 0.625, 0.1344], ["As", 0.385, 0.875, 0.1344], ["As", 0.6151, 0.125, 0.1344], ["As", 0.885, 0.375, 0.1344], ["As", 0.6151, 0.625, 0.1344], ["As", 0.885, 0.875, 0.1344], ["Ga", 0.9912, 0.0063, 0.0892], ["In", 0.2448, 0.2569, 0.0895], ["Ga", 0.0022, 0.5009, 0.0901], ["In", 0.2441, 0.7595, 0.0864], ["Ga", 0.4945, 0.0044, 0.0902], ["In", 0.7435, 0.2595, 0.0899], ["Ga", 0.4994, 0.5063, 0.0908], ["In", 0.7444, 0.7624, 0.0877], ["As", 0.1236, 0.391, 0.0432], ["As", 0.3818, 0.1316, 0.0452], ["As", 0.1137, 0.9014, 0.0411], ["As", 0.391, 0.6322, 0.0453], ["As", 0.6232, 0.3998, 0.0441], ["As", 0.8728, 0.1347, 0.0445], ["As", 0.617, 0.9062, 0.0408], ["As", 0.893, 0.6348, 0.0481], ["Ga", 0.9928, 0.2664, 0.0058], ["In", 0.215, 0.0628, 0.9958], ["Ga", 0.0221, 0.7442, 0.0046], ["In", 0.2803, 0.4974, 0.9961], ["Ga", 0.4896, 0.2793, 0.0088], ["In", 0.7084, 0.0751, 0.9916], ["Ga", 0.5176, 0.7539, 0.0052], ["In", 0.7605, 0.5344, 0.9973], ["Y", 0.2878, 0.6843, 0.5686], ["O", 0.2589, 0.0166, 0.7752], ["Y", 0.4912, 0.442, 0.6262], ["O", 0.9069, 0.9289, 0.4771], ["O", 0.6995, 0.8153, 0.9085], ["O", 0.6382, 0.168, 0.7223], ["Al", 0.7316, 0.9694, 0.5908], ["O", 0.246, 0.9676, 0.8569], ["Al", 0.1176, 0.9033, 0.6028], ["O", 0.1186, 0.5808, 0.4684], ["O", 0.8635, 0.7087, 0.5034], ["Y", 0.6267, 0.5873, 0.7824], ["Y", 0.7116, 0.0124, 0.6981], ["O", 0.5467, 0.4216, 0.5599], ["O", 0.2182, 0.5871, 0.8452], ["O", 0.3188, 0.457, 0.7687], ["O", 0.5614, 0.2074, 0.8091], ["Y", 0.9244, 0.4569, 0.784], ["O", 0.9173, 0.1913, 0.6474], ["Y", 0.0727, 0.4397, 0.5171], ["Y", 0.3099, 0.9539, 0.5303], ["Al", 0.6811, 0.6463, 0.608], ["Al", 0.6042, 0.2749, 0.9177], ["Al", 0.6082, 0.7243, 0.9338], ["Y", 0.5438, 0.1529, 0.6095], ["Al", 0.5172, 0.2492, 0.7072], ["Y", 0.3743, 0.9135, 0.9039], ["Y", 0.2682, 0.0818, 0.6721], ["Y", 0.7957, 0.5367, 0.5103], ["O", 0.4749, 0.9746, 0.4941], ["O", 0.3751, 0.2009, 0.7086], ["O", 0.6359, 0.1064, 0.4672], ["Y", 0.2036, 0.7878, 0.85], ["O", 0.9604, 0.6631, 0.6897], ["O", 0.379, 0.161, 0.8546], ["Al", 0.9385, 0.6536, 0.9209], ["O", 0.5898, 0.7646, 0.6127], ["O", 0.1654, 0.2791, 0.6672], ["O", 0.8852, 0.3621, 0.982], ["Y", 0.9902, 0.6006, 0.605], ["O", 0.6526, 0.0105, 0.6351], ["O", 0.5429, 0.2839, 0.6562], ["O", 0.1267, 0.9898, 0.5563], ["Y", 0.7078, 0.2711, 0.774], ["O", 0.6236, 0.5755, 0.4791], ["Al", 0.9463, 0.047, 0.6392], ["O", 0.735, 0.4387, 0.8034], ["Al", 0.1212, 0.2561, 0.7982], ["O", 0.0932, 0.0157, 0.6373], ["Al", 0.6784, 0.7979, 0.7402], ["O", 0.8396, 0.1874, 0.8118], ["O", 0.3396, 0.9199, 0.6971], ["O", 0.7286, 0.3428, 0.5046], ["O", 0.5313, 0.208, 0.5353], ["O", 0.0726, 0.2397, 0.748], ["O", 0.2246, 0.8221, 0.6276], ["O", 0.3756, 0.7244, 0.6753], ["O", 0.7338, 0.6618, 0.7305], ["O", 0.8862, 0.9669, 0.6792], ["O", 0.9265, 0.4482, 0.4727], ["O", 0.5144, 0.9687, 0.8574], ["O", 0.7126, 0.2583, 0.5864], ["Y", 0.7044, 0.5053, 0.8685], ["Y", 0.8623, 0.9022, 0.9116], ["Y", 0.81, 0.1648, 0.881], ["O", 0.3468, 0.5599, 0.6158], ["O", 0.1297, 0.8794, 0.7106], ["Y", 0.7992, 0.547, 0.6806], ["Al", 0.6404, 0.3124, 0.545], ["O", 0.8768, 0.0089, 0.5922], ["Al", 0.1888, 0.6656, 0.9402], ["O", 0.5821, 0.6126, 0.9005], ["O", 0.3723, 0.3453, 0.9795], ["O", 0.9368, 0.4342, 0.6439], ["Y", 0.9483, 0.8332, 0.7217], ["O", 0.4008, 0.0535, 0.6298], ["O", 0.2039, 0.6634, 0.7089], ["O", 0.2148, 0.7951, 0.9166], ["O", 0.0704, 0.589, 0.9196], ["O", 0.0857, 0.1746, 0.9727], ["Al", 0.524, 0.1144, 0.8497], ["O", 0.2405, 0.7909, 0.5117], ["Y", 0.4253, 0.7954, 0.7432], ["Y", 0.4071, 0.5885, 0.8786], ["O", 0.3572, 0.3219, 0.5952], ["Al", 0.131, 0.1368, 0.5365], ["O", 0.7465, 0.6691, 0.83], ["O", 0.7921, 0.9598, 0.848], ["O", 0.3587, 0.4661, 0.6873], ["O", 0.0358, 0.7843, 0.5856], ["O", 0.961, 0.302, 0.9009], ["O", 0.0815, 0.3944, 0.8117], ["O", 0.7364, 0.3438, 0.909], ["Y", 0.944, 0.0288, 0.816], ["Y", 0.4269, 0.3331, 0.8164], ["O", 0.2489, 0.7757, 0.7801], ["O", 0.6239, 0.1575, 0.8863], ["O", 0.1524, 0.5329, 0.5663], ["O", 0.4029, 0.8563, 0.5741], ["O", 0.2814, 0.141, 0.5296], ["Y", 0.0959, 0.4536, 0.8748], ["O", 0.2703, 0.2451, 0.7929], ["Y", 0.5666, 0.7939, 0.5483], ["Y", 0.9821, 0.3068, 0.6934], ["Y", 0.4655, 0.8735, 0.6428], ["O", 0.6401, 0.5395, 0.6439], ["O", 0.5263, 0.3713, 0.7428], ["Y", 0.3513, 0.2538, 0.9212], ["O", 0.2159, 0.3413, 0.4959], ["O", 0.0793, 0.4735, 0.7308], ["O", 0.9659, 0.0452, 0.8837], ["Al", 0.5375, 0.5425, 0.5253], ["O", 0.0342, 0.8993, 0.7821], ["O", 0.2986, 0.5622, 0.9359], ["Y", 0.3729, 0.3135, 0.5299], ["O", 0.4836, 0.8001, 0.9511], ["O", 0.9067, 0.5165, 0.8547], ["Y", 0.8919, 0.3061, 0.5941], ["O", 0.4491, 0.4487, 0.4909], ["O", 0.4426, 0.6526, 0.5359], ["O", 0.1534, 0.6664, 0.9918], ["O", 0.8225, 0.6513, 0.6228], ["O", 0.5857, 0.7845, 0.7825], ["Al", 0.2621, 0.0886, 0.8225], ["O", 0.2042, 0.3128, 0.8934], ["O", 0.0614, 0.2576, 0.5597], ["O", 0.8353, 0.5411, 0.9325], ["O", 0.4926, 0.3495, 0.8944], ["O", 0.9162, 0.475, 0.5591], ["O", 0.0941, 0.113, 0.4813], ["O", 0.2815, 0.0783, 0.9361], ["O", 0.9853, 0.6378, 0.7912], ["O", 0.9384, 0.7436, 0.876], ["Y", 0.9194, 0.859, 0.5411], ["O", 0.619, 0.0176, 0.5589], ["Al", 0.4291, 0.4853, 0.7341], ["O", 0.6586, 0.613, 0.5554], ["Al", 0.1748, 0.9029, 0.7622], ["Al", 0.8702, 0.3876, 0.9308], ["O", 0.7492, 0.8465, 0.561], ["O", 0.6433, 0.6683, 0.9823], ["O", 0.5804, 0.2122, 0.9667], ["Al", 0.0815, 0.5829, 0.6951], ["O", 0.7938, 0.0597, 0.9386], ["O", 0.9367, 0.7666, 0.9568], ["Y", 0.0985, 0.157, 0.9045], ["Y", 0.6494, 0.8476, 0.8443], ["Al", 0.299, 0.595, 0.666], ["O", 0.785, 0.8984, 0.7478], ["O", 0.5129, 0.5047, 0.8289], ["Y", 0.2025, 0.3943, 0.6148], ["Al", 0.8975, 0.6588, 0.8348], ["O", 0.584, 0.8662, 0.7054], ["O", 0.1097, 0.1409, 0.8314], ["O", 0.4791, 0.6187, 0.743], ["Y", 0.243, 0.3198, 0.7273], ["O", 0.8371, 0.3898, 0.7277], ["Y", 0.1831, 0.5855, 0.7793], ["Al", 0.5721, 0.0771, 0.5145], ["O", 0.3867, 0.7618, 0.863], ["O", 0.1481, 0.5506, 0.6489], ["Al", 0.2391, 0.8091, 0.6819]]}, "structure_after_r2scan": {"lattice_angstrom": [[11.782, 0.0, 0.0], [0.0, 11.782, 0.0], [0.0, 0.0, 32.864]], "sites_fractional": [["Ga", 0.9977, 0.002, 0.4497], ["In", 0.1975, 0.2114, 0.4519], ["Ga", 0.0032, 0.5047, 0.4334], ["In", 0.2145, 0.7038, 0.4562], ["Ga", 0.518, 0.0026, 0.4401], ["In", 0.7337, 0.2378, 0.4522], ["Ga", 0.5095, 0.4887, 0.4457], ["In", 0.8076, 0.7736, 0.4512], ["As", 0.117, 0.3599, 0.3983], ["As", 0.3766, 0.1272, 0.4076], ["As", 0.1178, 0.8664, 0.4081], ["As", 0.3839, 0.6252, 0.4087], ["As", 0.6153, 0.3623, 0.4013], ["As", 0.8843, 0.1308, 0.4061], ["As", 0.6281, 0.8575, 0.4064], ["As", 0.8851, 0.6349, 0.3962], ["Ga", 0.9953, 0.2466, 0.3565], ["In", 0.2483, 0.9951, 0.3606], ["Ga", 0.0067, 0.7576, 0.3565], ["In", 0.2551, 0.5006, 0.36], ["Ga", 0.4938, 0.2464, 0.358], ["In", 0.7506, 0.9992, 0.3606], ["Ga", 0.4978, 0.745, 0.3602], ["In", 0.7458, 0.4963, 0.3582], ["As", 0.1151, 0.125, 0.3137], ["As", 0.385, 0.375, 0.3137], ["As", 0.1151, 0.625, 0.3137], ["As", 0.385, 0.875, 0.3137], ["As", 0.6151, 0.125, 0.3137], ["As", 0.885, 0.375, 0.3137], ["As", 0.6151, 0.625, 0.3137], ["As", 0.885, 0.875, 0.3137], ["Ga", 0.0, 0.0, 0.2689], ["In", 0.25, 0.25, 0.2689], ["Ga", 0.0, 0.5, 0.2689], ["In", 0.25, 0.75, 0.2689], ["Ga", 0.5, 0.0, 0.2689], ["In", 0.75, 0.25, 0.2689], ["Ga", 0.5, 0.5, 0.2689], ["In", 0.75, 0.75, 0.2689], ["As", 0.1151, 0.375, 0.2241], ["As", 0.385, 0.125, 0.2241], ["As", 0.1151, 0.875, 0.2241], ["As", 0.385, 0.625, 0.2241], ["As", 0.6151, 0.375, 0.2241], ["As", 0.885, 0.125, 0.2241], ["As", 0.6151, 0.875, 0.2241], ["As", 0.885, 0.625, 0.2241], ["Ga", 0.0, 0.25, 0.1792], ["In", 0.25, 0.0, 0.1792], ["Ga", 0.0, 0.75, 0.1792], ["In", 0.25, 0.5, 0.1792], ["Ga", 0.5, 0.25, 0.1792], ["In", 0.75, 0.0, 0.1792], ["Ga", 0.5, 0.75, 0.1792], ["In", 0.75, 0.5, 0.1792], ["As", 0.1151, 0.125, 0.1344], ["As", 0.385, 0.375, 0.1344], ["As", 0.1151, 0.625, 0.1344], ["As", 0.385, 0.875, 0.1344], ["As", 0.6151, 0.125, 0.1344], ["As", 0.885, 0.375, 0.1344], ["As", 0.6151, 0.625, 0.1344], ["As", 0.885, 0.875, 0.1344], ["Ga", 0.9939, 0.001, 0.089], ["In", 0.2472, 0.2526, 0.0897], ["Ga", 0.004, 0.4968, 0.0902], ["In", 0.2461, 0.7545, 0.0864], ["Ga", 0.4977, 0.9991, 0.0904], ["In", 0.747, 0.2546, 0.0895], ["Ga", 0.5008, 0.5031, 0.0904], ["In", 0.7472, 0.7572, 0.0878], ["As", 0.119, 0.3795, 0.0433], ["As", 0.3785, 0.1188, 0.0464], ["As", 0.1098, 0.8869, 0.041], ["As", 0.3865, 0.621, 0.045], ["As", 0.6197, 0.3888, 0.044], ["As", 0.8701, 0.1207, 0.0452], ["As", 0.6154, 0.8932, 0.0413], ["As", 0.8881, 0.6225, 0.0482], ["Ga", 0.99, 0.2497, 0.0064], ["In", 0.2127, 0.0461, 0.9972], ["Ga", 0.0187, 0.7257, 0.0043], ["In", 0.2788, 0.4771, 0.9972], ["Ga", 0.4872, 0.2626, 0.0098], ["In", 0.706, 0.0573, 0.9926], ["Ga", 0.517, 0.7385, 0.0055], ["In", 0.7578, 0.5164, 0.9974], ["Y", 0.2828, 0.6538, 0.5697], ["O", 0.2439, 0.9815, 0.7759], ["Y", 0.4757, 0.4074, 0.6275], ["O", 0.9009, 0.9099, 0.4783], ["O", 0.6937, 0.783, 0.907], ["O", 0.6287, 0.1304, 0.7229], ["Al", 0.727, 0.9342, 0.5914], ["O", 0.2423, 0.9344, 0.8569], ["Al", 0.1108, 0.8711, 0.6036], ["O", 0.1093, 0.568, 0.4692], ["O", 0.8549, 0.6847, 0.5027], ["Y", 0.6186, 0.5518, 0.7827], ["Y", 0.7034, 0.9745, 0.6987], ["O", 0.5323, 0.3898, 0.5612], ["O", 0.2108, 0.5548, 0.8459], ["O", 0.3098, 0.4185, 0.7696], ["O", 0.5568, 0.1739, 0.8108], ["Y", 0.9156, 0.4149, 0.7858], ["O", 0.9059, 0.1552, 0.6486], ["Y", 0.0674, 0.4296, 0.5165], ["Y", 0.3104, 0.9278, 0.5321], ["Al", 0.6715, 0.606, 0.6102], ["Al", 0.5991, 0.2466, 0.9192], ["Al", 0.6015, 0.6968, 0.9337], ["Y", 0.5429, 0.1159, 0.6103], ["Al", 0.508, 0.2118, 0.7078], ["Y", 0.3676, 0.8829, 0.9039], ["Y", 0.2625, 0.0479, 0.6713], ["Y", 0.7886, 0.5123, 0.5116], ["O", 0.4703, 0.9563, 0.4936], ["O", 0.3663, 0.1635, 0.7099], ["O", 0.6317, 0.0919, 0.4684], ["Y", 0.2012, 0.754, 0.8495], ["O", 0.9545, 0.6217, 0.6891], ["O", 0.3734, 0.129, 0.8561], ["Al", 0.9303, 0.6264, 0.9214], ["O", 0.5819, 0.725, 0.614], ["O", 0.1554, 0.236, 0.669], ["O", 0.8808, 0.3423, 0.9825], ["Y", 0.9849, 0.5717, 0.6073], ["O", 0.6466, 0.9715, 0.6356], ["O", 0.5299, 0.2465, 0.6567], ["O", 0.1266, 0.961, 0.5583], ["Y", 0.7003, 0.236, 0.7739], ["O", 0.6168, 0.5522, 0.481], ["Al", 0.9387, 0.0116, 0.6404], ["O", 0.7255, 0.4026, 0.8044], ["Al", 0.1151, 0.2226, 0.8003], ["O", 0.0858, 0.981, 0.639], ["Al", 0.6677, 0.7598, 0.7398], ["O", 0.8356, 0.1588, 0.8128], ["O", 0.3276, 0.886, 0.6978], ["O", 0.7208, 0.3202, 0.5076], ["O", 0.5245, 0.178, 0.5387], ["O", 0.0618, 0.2035, 0.7511], ["O", 0.2161, 0.7856, 0.6279], ["O", 0.3649, 0.69, 0.6782], ["O", 0.7246, 0.6241, 0.7306], ["O", 0.8786, 0.9302, 0.6801], ["O", 0.9186, 0.4306, 0.4721], ["O", 0.5105, 0.9361, 0.8579], ["O", 0.7055, 0.2309, 0.5886], ["Y", 0.6897, 0.4717, 0.8689], ["Y", 0.8547, 0.8738, 0.9117], ["Y", 0.8028, 0.1348, 0.8815], ["O", 0.3484, 0.5406, 0.6172], ["O", 0.1176, 0.8357, 0.7115], ["Y", 0.7913, 0.5074, 0.6815], ["Al", 0.6318, 0.2846, 0.5475], ["O", 0.8714, 0.9751, 0.593], ["Al", 0.1801, 0.6391, 0.9407], ["O", 0.5723, 0.5796, 0.9034], ["O", 0.3685, 0.3243, 0.9803], ["O", 0.9336, 0.3956, 0.6455], ["Y", 0.9374, 0.7923, 0.7222], ["O", 0.3972, 0.018, 0.63], ["O", 0.1945, 0.6208, 0.7099], ["O", 0.2081, 0.7662, 0.9163], ["O", 0.0615, 0.56, 0.9215], ["O", 0.0848, 0.1576, 0.9745], ["Al", 0.5183, 0.0821, 0.8514], ["O", 0.2372, 0.7677, 0.5132], ["Y", 0.4155, 0.7591, 0.7436], ["Y", 0.3995, 0.5544, 0.8797], ["O", 0.3383, 0.2965, 0.5962], ["Al", 0.1279, 0.1088, 0.5395], ["O", 0.7369, 0.6334, 0.8307], ["O", 0.7862, 0.9339, 0.8485], ["O", 0.3509, 0.4294, 0.6878], ["O", 0.0238, 0.7557, 0.5869], ["O", 0.9557, 0.2736, 0.9027], ["O", 0.0773, 0.3617, 0.8134], ["O", 0.731, 0.3143, 0.9098], ["Y", 0.9412, 0.9988, 0.8171], ["Y", 0.4202, 0.2983, 0.8162], ["O", 0.2387, 0.7405, 0.7805], ["O", 0.6152, 0.1267, 0.889], ["O", 0.1447, 0.5112, 0.5676], ["O", 0.4023, 0.8256, 0.5749], ["O", 0.2765, 0.1148, 0.53], ["Y", 0.0893, 0.4247, 0.876], ["O", 0.2637, 0.2073, 0.7942], ["Y", 0.5625, 0.7565, 0.5495], ["Y", 0.9728, 0.2668, 0.6953], ["Y", 0.4583, 0.8359, 0.6435], ["O", 0.6315, 0.498, 0.6454], ["O", 0.516, 0.3334, 0.7438], ["Y", 0.3452, 0.2267, 0.9224], ["O", 0.206, 0.321, 0.4997], ["O", 0.0704, 0.4315, 0.7314], ["O", 0.9588, 0.0172, 0.8852], ["Al", 0.5302, 0.5096, 0.5261], ["O", 0.0219, 0.8639, 0.7825], ["O", 0.2898, 0.5355, 0.9367], ["Y", 0.3664, 0.2865, 0.5313], ["O", 0.4807, 0.7782, 0.9514], ["O", 0.8973, 0.4807, 0.8568], ["Y", 0.8843, 0.2753, 0.5954], ["O", 0.4458, 0.4173, 0.49], ["O", 0.4358, 0.6198, 0.5362], ["O", 0.1489, 0.647, 0.9926], ["O", 0.813, 0.6115, 0.6246], ["O", 0.5769, 0.7483, 0.7826], ["Al", 0.2555, 0.0551, 0.8228], ["O", 0.1992, 0.2854, 0.8941], ["O", 0.0641, 0.2254, 0.5678], ["O", 0.8261, 0.5163, 0.9338], ["O", 0.4878, 0.3216, 0.8965], ["O", 0.913, 0.4467, 0.56], ["O", 0.0831, 0.0967, 0.4848], ["O", 0.2745, 0.0521, 0.9372], ["O", 0.9755, 0.5964, 0.7922], ["O", 0.9282, 0.7109, 0.8759], ["Y", 0.9123, 0.8301, 0.5413], ["O", 0.6218, 0.99, 0.5585], ["Al", 0.4191, 0.4483, 0.7347], ["O", 0.652, 0.5748, 0.5574], ["Al", 0.1625, 0.8666, 0.7624], ["Al", 0.8633, 0.3626, 0.9309], ["O", 0.7432, 0.8103, 0.5626], ["O", 0.6405, 0.651, 0.9835], ["O", 0.5805, 0.1914, 0.9695], ["Al", 0.0746, 0.5397, 0.6952], ["O", 0.7888, 0.0311, 0.9399], ["O", 0.9319, 0.7419, 0.9566], ["Y", 0.0908, 0.1306, 0.906], ["Y", 0.646, 0.817, 0.843], ["Al", 0.2905, 0.5583, 0.6664], ["O", 0.7741, 0.8594, 0.7479], ["O", 0.5073, 0.4703, 0.8306], ["Y", 0.1757, 0.3446, 0.6136], ["Al", 0.888, 0.6213, 0.8356], ["O", 0.5736, 0.8293, 0.7055], ["O", 0.1042, 0.1089, 0.834], ["O", 0.4685, 0.5811, 0.7448], ["Y", 0.2333, 0.2813, 0.728], ["O", 0.8281, 0.3492, 0.7295], ["Y", 0.1728, 0.5476, 0.7796], ["Al", 0.5707, 0.0525, 0.5153], ["O", 0.3818, 0.7282, 0.864], ["O", 0.1432, 0.5071, 0.6493], ["Al", 0.2296, 0.7734, 0.6825]]}, "definitions": "The barrier for holes is the channel's valence edge less the insulator's, and that for electrons is the insulator's conduction edge less the channel's. By our own rule, the glass's valence edge passes over one filled level for every 20 anions, which in oxides usually puts it 0.2 to 0.7 eV under the highest, and with nitrogen can put it further. Its conduction edge passes over up to as many empty levels that are spread over fewer than ten atoms.", "run_times": ["r²SCAN and HSE06 on the channel's crystal in our DFT code (8 atoms): 279 s on 16 vCPUs (AMD EPYC).", "melt, quench and vibrations of the glass with PET-MAD, 6 runs (105 atoms): 1,989 to 2,184 s each on 4 vCPUs (AMD EPYC).", "r²SCAN relaxation of the glass in our DFT code, 6 runs (105 atoms): 94 to 702 s each on 16 vCPUs (AMD EPYC, Intel Xeon).", "levels of the glass in our DFT code, once with HSE06 and twice with dielectric-dependent PBE0, 6 runs (105 atoms): 182 to 399 s each on 16 vCPUs (AMD EPYC, Intel Xeon).", "melt and quench of the insulator on the channel with PET-MAD, 10 runs (250 atoms): 580 to 1,477 s each on 16 vCPUs (AMD EPYC, Intel Xeon).", "r²SCAN relaxation of the stack in our DFT code, 10 runs (250 atoms): 244 to 751 s each on 16 vCPUs (AMD EPYC, Intel Xeon)."]}